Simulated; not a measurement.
{"formula": "Ba2In2O5", "space_group": "I-42m", "property": "large polarons", "method": {"name": "r²SCAN, by Fröhlich's model and Feynman's solution of it, from the band masses, the Born charges and the vibrations at Γ", "program": "dft", "known_error": "In our tests on six simple semiconductors and halides, the electrons' coupling lay within 20% of the value that follows from measurements in five (listed by Devreese, arXiv:cond-mat/0004497) and was half of it in CuCl (whose measured phonon we took from memory), and holes, edges of d or f bands and compounds of Pb, Bi or Po weren't tested."}, "notes": ["Spin–orbit coupling is left out. Where an edge is made of the levels of In, other than s levels, it can change that carrier's mass severalfold, and the other values change with the mass.", "Masses are in electron masses, at the polar phonons' energy from each band edge, and α is the Fröhlich coupling. The model leaves out short-range forces, which can trap a carrier whatever its α.", "Here k is in the reciprocal vectors of the cell that is given.", "The remaining notes are on the crystal's structure and ground state.", "The gap of an oxide of Zn, Cd, In or tetravalent Sn in r²SCAN is often half the real one."], "caution": "The crystal's structure or ground state is in some doubt; see the notes after the results.", "structure": {"cell": {"a": 5.813, "c": 9.261}, "sites": [["Ba", "4c", 0, 0.5, 0], ["In", "4e", 0, 0, 0.2228], ["O", "2a", 0, 0, 0], ["O", "8i", 0.2252, 0.2252, 0.3172]], "relaxed_in": "r²SCAN", "starting_structure": "a calculated one from the Alexandria database"}, "values": {"electron_frohlich_coupling": 1.86, "electron_polaron_binding_meV": 94, "electron_polaron_mass_m_e": 0.53, "hole_frohlich_coupling": 4.44, "hole_polaron_binding_meV": 233, "hole_polaron_mass_m_e": 6.7, "mean_longitudinal_polar_phonon_meV": 49}, "ground_state": {"method": "r²SCAN", "program": "dft", "energy_above_hull_meV_per_atom": 71, "magnetic_order": "none"}, "notes_on_the_results": {"notes": ["ε∞ is 4.14 and ε₀ is 16.2, and 1/ε∞ − 1/ε₀, as a mean over directions, is 0.180. The longitudinal polar modes that screen most lie between 32 and 77 meV.", "Electrons, at Γ: the conductivity mass is 0.37, and α uses ⟨√m⟩² = 0.37. Summed over the polar modes, α is 1.86, and with a mean phonon of 49 meV the length √(ħ/2mω) is 14.4 Å. The polaron is bound by 94.0 meV, and its mass is 0.53.", "Holes, at the zone-boundary point k = (0, 0, 1): the conductivity mass is 2.1, and α uses ⟨√m⟩² = 2.1. Summed over the polar modes, α is 4.44, and with a mean phonon of 49 meV the length √(ħ/2mω) is 6.0 Å. The polaron is bound by 233 meV, and its mass is 6.7.", "The remaining notes are on the crystal's structure and ground state.", "Another structure of this formula, one from the Materials Project in space group Ima2, lies 70 meV per atom below the crystal."]}, "run_times": {"this_property": ["r²SCAN DFPT Γ-point phonons, permittivity and Born charges with their ground state (9 atoms, 5×5×5 k-mesh, further k-points of its own for the field's response): 20 s on 16 vCPUs (Intel Xeon).", "r²SCAN single point with band energies, 2 runs (9 atoms, 75 k-points, bands at 49 k-points): 16 to 18 s each on 4 vCPUs (Intel Xeon).", "Together these used 7.6 vCPU-minutes."]}}